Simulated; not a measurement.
{"case": "Si in place of Ga at the interface of TiN(111) on GaN(10-10)", "method": "The results below are calculated by density functional theory, and not measured. Each follows the name of its functional. The learned potential PET-MAD relaxed 80 starting structures. From its lowest, undistorted sites, forms found in other regions and displacements of the best, r²SCAN in our DFT code (PAW, 500 eV, Gaussian smearing of 0.1 eV) relaxed 18 to 0.02 eV/Å on a shifted 4×4 k-mesh, and gave the listed sites' values on 8×8. The slab has a dipole correction. Its two ends are held, at the distance that PET-MAD's relaxation or else the clean cell gave, unless r²SCAN's stress across it was over 0.3 GPa and so reset that. HSE06, also in our DFT code, ran on the whole cell at r²SCAN's structures. Its value is its difference from r²SCAN on 5×5, added to r²SCAN's. Taking that on 4×4 instead moves the energies and shifts that are given by up to 0.02 eV. For 4 of HSE06's sites our DFT code warned that a state with a gap or unpaired electrons might lie lower, which wasn't pursued. Band edges are the bulk crystal's in the same functional, placed in the cell by the potential at its atoms. For the lower density, only each region's lowest site, and any undistorted rival of a distorted one, were relaxed again by r²SCAN in a wider cell, with spin where they had it and values on 3×3. The meshes leave a change of under about 0.03 eV between the densities unresolved. A site has spin only where a moment is given. Nothing has spin–orbit coupling.", "check_against_measurements": "Too few measurements were found to check this method on compounds: r²SCAN missed 5 measured shifts of the barrier, all but one by hydrogen at an unknown density, by 0.06 eV (root mean square), against 0.14 eV for guessing no change. At contacts on Si and Ge the same method failed its checks of both segregation energies and shifts. No measurement tested a segregation or partition energy at a contact on a compound, which site is lowest, the barriers themselves, or any value in HSE06 or at the lower density.", "numerical_checks": "In 24 cases at contacts, r²SCAN single points in VASP came within 0.08 eV of our DFT code's for one segregation energy each and any shift, and a finer k-mesh moved those by up to 0.04 eV. A longer search found no lower site for that energy but for a form of Se in Si that only a dense sheet can take. A slab thinner by a fifth moved four dopants' energies at one contact by up to 0.07 eV from the semiconductor's interior and 0.13 eV from the metal's.", "limits": "This is one ordered interface at 0 K, with one dopant atom in each cell. It has no steps, dislocations, vacancies, clusters or second phases, which can dominate a real sample, and nothing tests whether so much of the dopant would dissolve.", "interface": "Calculated figures here are r²SCAN's, unless another method is named. TiN (rock salt, space group Fm-3m, with a = 4.23 Å before straining) is laid with its (111) face on GaN(10-10), and its [−1 −1 2] direction along the semiconductor's [0 0 0 1]. The semiconductor has r²SCAN's own lattice, and the contact is strained to fit it, by +0.0% along that direction and +6.4% across it. That leaves it under a mean tension of 10.9 GPa, which a relaxed film lacks. That stress lowers a dopant's energy inside the contact by about 0.34 eV for each 5 Å³ that it adds, and does the opposite for one that shrinks the crystal. This orientation was picked because it fits a small cell, and needn't be the one in which a real film grows. The GaN ends in a plane of 2 Ga and 2 N. The next plane has 4 N and 2 Ti, and the one over it 2 Ti. At the interface, 2 Ti lie off the contact's own sites, and are counted with it. The bonds from the semiconductor to the contact, up to 1.2 times the sum of the covalent radii, are 2 Ga–N of 1.97 Å and 2 N–Ti of 1.97 Å. The slab has 23 Å of the semiconductor under 17 Å of the contact. The contact's far face is held on the strained crystal's sites, and is bare. Hydrogen closes every bond of the semiconductor's far face. The learned potential PET-MAD searched over where the contact begins and how the two lie, and r²SCAN relaxed 2 of its lowest structures. The lowest of those was taken, with chemical potentials in the middle of their range. Short anneals with that potential then found no lower arrangement of the same atoms. The search may have missed a lower structure, and kept only abrupt ones, so any mixing or further reaction of the two crystals is left out. The structure wasn't compared with a measured one.", "definitions": "The segregation energy is that of the cell with Si on the lowest site found at the interface, less that with it on the lowest found in one side's interior, both in place of Ga. It is negative where the dopant prefers the interface, which reaches from about 4.0 Å under the boundary to 4.1 Å over it. The boundary is the height at which GaN, below, meets TiN. The energies in sites count from that lowest site at the interface. Every cell is neutral and has one dopant, so in an interior too the dopants form a sheet. Its carriers can pass to the other side, 1 to 2 nm away, so that reference isn't a bulk crystal's at a set Fermi level. The shift is the doped cell's barrier for electrons less the clean cell's, from the electrostatic potential at the deep atoms of each side, so that it includes any band bending in the first 1 to 2 nm. The barrier for holes changes by as much the other way. A barrier lies between the Fermi level and a band edge of bulk GaN, and is negative where the Fermi level is in that band. Si was also tried in place of Ti, with DFT only where the potential put that near the lowest. Sites that replace different atoms are compared at the chemical potentials that the crystals GaN and TiN set. It wasn't tried in place of N or as an interstitial, where it may lie lower.", "warnings": ["Inside GaN the dopant trades some charge with TiN, which lowers that reference by an amount that depends on its depth and density.", "Some of these results are doubtful; see the notes after them."], "dopant_density_in_1e14_per_cm2": 3.03, "segregation_energy_eV": {"from the interior of GaN": {"r2SCAN": -2.14, "HSE06": -2.23}}, "electron_barrier_shift_eV": {"r2SCAN": -0.26, "HSE06": -0.27}, "lowest_site_at_the_interface": {"relaxed_in": "r2SCAN", "place": "the second atomic layer of GaN", "sort": "in place of Ga", "height_over_the_boundary_A": -1.9, "neighbours": "4 N at 1.70 to 1.82 Å", "replaces_atom": 63, "largest_move_of_another_atom_A": 1.0}, "barriers_eV": {"r2SCAN": {"clean": {"for electrons": 0.66, "for holes": 1.69}, "doped": {"for electrons": 0.4, "for holes": 1.95}}, "HSE06": {"clean": {"for electrons": 0.93, "for holes": 2.27}, "doped": {"for electrons": 0.66, "for holes": 2.54}}}, "at_a_lower_density_in_r2SCAN": {"dopant_density_in_1e14_per_cm2": 0.76, "segregation_energy_eV": {"from the interior of GaN": -1.62}, "electron_barrier_shift_eV": -0.05, "neighbours_at_the_interface": "4 N at 1.68 to 1.81 Å"}, "sites": [{"relaxed_in": "r2SCAN", "place": "the interior of GaN", "sort": "in place of Ga", "height_over_the_boundary_A": -12.9, "neighbours": "4 N at 1.78 to 1.80 Å", "replaces_atom": 37, "counts_as_the_interface": false, "energy_eV": {"r2SCAN": 2.14, "HSE06": 2.23}, "raises_the_upper_ends_levels_against_the_lowers_by_eV": {"r2SCAN": 1.75}}, {"relaxed_in": "r2SCAN", "place": "the sixth atomic layer of GaN", "sort": "in place of Ga", "height_over_the_boundary_A": -7.4, "neighbours": "4 N at 1.78 to 1.80 Å", "replaces_atom": 45, "counts_as_the_interface": false, "energy_eV": {"r2SCAN": 1.77}, "raises_the_upper_ends_levels_against_the_lowers_by_eV": {"r2SCAN": 1.31}}, {"relaxed_in": "r2SCAN", "place": "the third atomic layer of GaN", "sort": "in place of Ga", "height_over_the_boundary_A": -3.8, "neighbours": "4 N at 1.75 to 1.81 Å", "replaces_atom": 61, "counts_as_the_interface": true, "energy_eV": {"r2SCAN": 1.14, "HSE06": 1.18}, "electron_barrier_shift_eV": {"r2SCAN": -0.89, "HSE06": -0.89}}, {"relaxed_in": "r2SCAN", "place": "the second atomic layer of GaN", "sort": "in place of Ga", "height_over_the_boundary_A": -1.9, "neighbours": "4 N at 1.70 to 1.82 Å", "replaces_atom": 63, "largest_move_of_another_atom_A": 1.0, "counts_as_the_interface": true, "energy_eV": {"r2SCAN": 0.0, "HSE06": 0.0}, "electron_barrier_shift_eV": {"r2SCAN": -0.26, "HSE06": -0.27}}, {"relaxed_in": "r2SCAN", "place": "the second atomic layer of GaN", "sort": "in place of Ga", "height_over_the_boundary_A": -1.9, "neighbours": "4 N at 1.73 to 1.83 Å", "replaces_atom": 63, "largest_move_of_another_atom_A": 0.7, "counts_as_the_interface": true, "energy_eV": {"r2SCAN": 0.15}, "electron_barrier_shift_eV": {"r2SCAN": 0.49}}, {"relaxed_in": "r2SCAN", "place": "the first atomic layer of GaN", "sort": "in place of Ga", "height_over_the_boundary_A": -1.0, "neighbours": "4 N at 1.69 to 1.83 Å", "replaces_atom": 65, "largest_move_of_another_atom_A": 1.0, "counts_as_the_interface": true, "energy_eV": {"r2SCAN": 0.25}, "electron_barrier_shift_eV": {"r2SCAN": 0.19}}, {"relaxed_in": "r2SCAN", "place": "the first atomic layer of TiN", "sort": "in place of Ti", "height_over_the_boundary_A": 0.7, "neighbours": "4 N at 1.72 to 1.79 Å and 1 Ga at 2.64 Å", "replaces_atom": 78, "counts_as_the_interface": true, "energy_eV": {"r2SCAN": -0.21, "HSE06": -0.12}, "electron_barrier_shift_eV": {"r2SCAN": -0.05, "HSE06": -0.05}}], "change_in_an_electrons_potential_energy": {"about": "In r²SCAN, with the dopant on that lowest site: the median over the other atoms in slices of 4 Å, against the deep atoms of GaN.", "height_over_the_boundary_A": [-24, -22, -18, -14, -10, -6, -2, 2, 6, 10, 14, 17], "eV": [-0.01, -0.01, 0.0, 0.01, 0.01, 0.02, 0.01, 0.13, 0.29, 0.26, 0.26, 0.26]}, "structures": {"about": "Cartesian positions in Å, both relaxed in r²SCAN. The doped one has the lowest site at the interface, and began from PET-MAD's relaxed structure. Atoms count from 1.", "cell": [[3.1829, 5.1839, 0.0], [-3.1829, 5.1839, 0.0], [0.0, 0.0, 56.4434]], "boundary_z": 32.0, "held_atoms": [1, 2, 3, 4, 17, 18, 19, 20, 33, 34, 35, 36, 114, 115, 121, 122, 128, 129, 135, 136], "clean": ["Ga -0.014 0.068 7.989", "N -0.014 8.463 8.123", "Ga 1.577 2.587 9.001", "N -1.606 5.836 8.976", "Ga -1.606 5.200 10.806", "N -1.606 3.245 10.819", "Ga -0.015 7.787 11.741", "N -0.015 5.835 11.733", "Ga -0.015 5.197 13.570", "N -0.015 3.243 13.575", "Ga 1.576 7.787 14.494", "N 1.576 5.834 14.491", "Ga 1.576 5.195 16.328", "N 1.576 3.242 16.331", "Ga -0.016 2.602 17.249", "N -0.016 0.650 17.247", "Ga -0.014 5.252 7.989", "N -0.014 3.280 8.123", "Ga 1.577 7.771 9.001", "N 1.577 5.836 8.976", "Ga 1.577 5.200 10.806", "N 1.577 3.245 10.819", "Ga -0.015 2.603 11.741", "N -0.015 0.651 11.733", "Ga 3.168 5.197 13.570", "N -0.015 8.427 13.575", "Ga 1.576 2.603 14.494", "N -1.607 5.834 14.491", "Ga -1.607 5.195 16.328", "N -1.607 3.242 16.331", "Ga -0.016 7.786 17.249", "N -0.016 5.833 17.247", "H -0.014 0.525 6.500", "H -0.014 8.107 7.168", "H -0.014 5.709 6.500", "H -0.014 2.923 7.168", "Ga 3.167 5.194 19.084", "N -0.016 8.425 19.087", "Ga 1.575 2.602 20.006", "N -1.608 5.833 20.002", "Ga -1.608 5.193 21.838", "N -1.608 3.240 21.845", "Ga -0.017 7.784 22.765", "N -0.016 5.832 22.755", "Ga -0.017 5.192 24.590", "N -0.017 3.239 24.606", "Ga -0.016 5.194 19.084", "N -0.016 3.241 19.087", "Ga 1.575 7.785 20.006", "N 1.575 5.833 20.002", "Ga 1.575 5.193 21.838", "N 1.575 3.240 21.845", "Ga -0.017 2.601 22.765", "N -0.016 0.648 22.755", "Ga 3.166 5.192 24.590", "N -0.017 8.423 24.606", "Ga 1.575 7.783 25.526", "N 1.575 5.831 25.502", "Ga 1.575 5.193 27.336", "N 1.575 3.238 27.373", "Ga -0.017 2.594 28.292", "N -0.017 0.647 28.238", "Ga 3.166 5.195 30.075", "N -0.017 8.440 30.151", "Ga 1.574 2.639 31.064", "N -1.608 5.859 30.902", "Ga 1.575 2.599 25.526", "N -1.608 5.831 25.502", "Ga -1.608 5.193 27.336", "N -1.608 3.238 27.373", "Ga -0.017 7.778 28.292", "N -0.017 5.831 28.238", "Ga -0.017 5.195 30.075", "N -0.017 3.256 30.151", "Ga -1.609 2.639 31.064", "N 1.574 5.859 30.902", "N 1.574 7.679 33.033", "Ti -1.609 5.760 32.867", "N -0.018 6.796 35.579", "Ti -0.018 10.165 36.540", "N -1.610 5.834 37.813", "N -0.018 10.044 33.175", "Ti -0.018 3.217 34.173", "N 1.573 4.025 35.467", "Ti 1.574 7.513 36.571", "N -0.018 3.285 37.835", "N -0.017 4.859 33.174", "Ti -0.018 8.400 34.173", "N -1.609 4.024 35.467", "Ti -1.610 7.513 36.571", "N -0.018 8.469 37.835", "N -1.609 7.678 33.034", "Ti 1.574 5.761 32.866", "N -0.018 1.612 35.579", "Ti -0.018 4.982 36.540", "N 1.573 5.834 37.813", "Ti 1.573 4.141 39.027", "N -0.018 10.174 40.216", "Ti -0.018 3.261 41.415", "Ti -0.019 6.722 39.020", "N 1.573 7.580 40.214", "Ti -1.610 5.847 41.405", "Ti -0.018 1.538 39.020", "N -1.610 7.580 40.214", "Ti 1.573 5.847 41.405", "Ti -1.610 4.141 39.027", "N -0.019 4.991 40.216", "Ti -0.019 8.445 41.415", "N 1.573 4.122 42.607", "Ti 1.573 7.578 43.804", "N -0.019 3.252 45.011", "Ti -0.019 6.705 46.219", "N 1.572 7.578 47.360", "Ti -1.611 5.889 48.745", "N -0.019 6.749 49.943", "N -0.019 6.713 42.604", "Ti -0.019 10.167 43.797", "N -1.610 5.844 45.010", "Ti 1.572 4.111 46.214", "N -0.019 10.171 47.360", "Ti -0.020 3.297 48.745", "N 1.572 4.157 49.943", "N -0.019 1.529 42.604", "Ti -0.019 4.983 43.798", "N 1.573 5.844 45.010", "Ti -1.611 4.111 46.214", "N -0.019 4.987 47.360", "Ti -0.020 8.481 48.745", "N -1.611 4.157 49.943", "N -1.610 4.122 42.607", "Ti -1.610 7.578 43.804", "N -0.019 8.436 45.011", "Ti -0.019 1.521 46.219", "N -1.610 7.578 47.360", "Ti 1.572 5.889 48.745", "N -0.019 1.565 49.943"], "doped": ["Ga -0.014 0.068 8.124", "N -0.014 8.463 8.258", "Ga 1.577 2.587 9.136", "N -1.606 5.836 9.111", "Ga -1.607 5.193 10.941", "N -1.607 3.237 10.956", "Ga -0.016 7.775 11.878", "N -0.016 5.823 11.872", "Ga -0.017 5.177 13.708", "N -0.017 3.223 13.714", "Ga 1.574 7.763 14.632", "N 1.574 5.810 14.632", "Ga 1.573 5.162 16.468", "N 1.573 3.209 16.472", "Ga -0.019 2.565 17.390", "N -0.019 0.612 17.391", "Ga -0.014 5.252 8.124", "N -0.014 3.280 8.258", "Ga 1.577 7.771 9.136", "N 1.577 5.836 9.111", "Ga 1.576 5.193 10.941", "N 1.576 3.237 10.956", "Ga -0.016 2.591 11.878", "N -0.016 0.639 11.872", "Ga 3.166 5.177 13.708", "N -0.017 8.407 13.714", "Ga 1.574 2.579 14.632", "N -1.608 5.810 14.632", "Ga -1.610 5.162 16.469", "N -1.610 3.209 16.472", "Ga -0.019 7.749 17.390", "N -0.019 5.796 17.390", "H -0.014 0.525 6.635", "H -0.014 8.107 7.303", "H -0.014 5.709 6.635", "H -0.014 2.923 7.303", "Ga 3.162 5.149 19.228", "N -0.021 8.379 19.231", "Ga 1.571 2.553 20.149", "N -1.612 5.783 20.148", "Ga -1.614 5.135 21.984", "N -1.615 3.182 21.990", "Ga -0.023 7.722 22.910", "N -0.025 5.770 22.908", "Ga -0.028 5.126 24.745", "N -0.026 3.172 24.749", "Ga -0.021 5.149 19.227", "N -0.021 3.195 19.231", "Ga 1.570 7.736 20.149", "N 1.570 5.783 20.149", "Ga 1.567 5.136 21.986", "N 1.568 3.182 21.990", "Ga -0.024 2.540 22.908", "N -0.022 0.586 22.903", "Ga 3.158 5.119 24.737", "N -0.026 8.350 24.753", "Ga 1.569 7.714 25.674", "N 1.573 5.760 25.650", "Ga 1.544 5.108 27.478", "N 1.549 3.150 27.508", "Ga -0.024 2.510 28.457", "N -0.063 0.509 28.459", "Si 3.183 5.168 30.186", "N -0.037 8.534 30.269", "Ga 1.548 2.464 31.196", "N -1.716 5.810 30.745", "Ga 1.562 2.522 25.667", "N -1.627 5.754 25.668", "Ga -1.608 5.125 27.513", "N -1.605 3.166 27.520", "Ga -0.030 7.731 28.427", "N -0.010 5.791 28.362", "Ga -0.031 5.147 30.222", "N 0.003 3.224 30.270", "Ga -1.597 2.672 31.159", "N 1.695 5.805 30.917", "N 1.591 7.651 33.075", "Ti -1.561 5.777 34.057", "N -0.077 6.799 35.502", "Ti -0.064 10.232 36.588", "N -1.598 5.884 37.820", "N 0.105 10.128 33.233", "Ti 0.058 3.267 34.145", "N 1.579 4.100 35.479", "Ti 1.592 7.603 36.571", "N -0.020 3.312 37.818", "N -0.080 4.947 33.187", "Ti -0.004 8.441 34.126", "N -1.583 4.156 35.408", "Ti -1.592 7.595 36.621", "N 0.009 8.496 37.814", "N -1.578 7.675 33.127", "Ti 1.618 5.735 32.936", "N 0.069 1.624 35.502", "Ti 0.048 5.042 36.591", "N 1.587 5.894 37.799", "Ti 1.585 4.166 39.012", "N -0.008 10.206 40.213", "Ti -0.012 3.293 41.416", "Ti 0.017 6.751 38.998", "N 1.583 7.618 40.214", "Ti -1.601 5.882 41.411", "Ti -0.029 1.568 39.000", "N -1.600 7.612 40.208", "Ti 1.583 5.875 41.395", "Ti -1.601 4.174 39.019", "N -0.010 5.023 40.213", "Ti -0.008 8.477 41.417", "N 1.581 4.145 42.600", "Ti 1.579 7.598 43.804", "N -0.014 3.270 45.009", "Ti -0.013 6.722 46.219", "N 1.577 7.588 47.360", "Ti -1.611 5.889 48.745", "N -0.019 6.749 49.943", "N -0.008 6.738 42.600", "Ti -0.022 10.187 43.795", "N -1.604 5.862 45.007", "Ti 1.578 4.123 46.205", "N -0.010 10.182 47.359", "Ti -0.020 3.297 48.745", "N 1.572 4.157 49.943", "N -0.012 1.554 42.600", "Ti -0.002 5.003 43.794", "N 1.579 5.864 45.008", "Ti -1.606 4.134 46.220", "N -0.020 4.998 47.359", "Ti -0.020 8.481 48.745", "N -1.611 4.157 49.943", "N -1.602 4.149 42.602", "Ti -1.603 7.597 43.801", "N -0.012 8.454 45.009", "Ti -0.016 1.538 46.220", "N -1.606 7.588 47.359", "Ti 1.572 5.889 48.745", "N -0.019 1.565 49.943"]}, "notes_on_the_results": {"warnings": ["At the interface r²SCAN puts Si 0.21 eV lower in place of Ti, so the main values aren't those of its lowest site.", "On some of the other sites r²SCAN's Fermi level reaches a band edge, which limits their shifts.", "In r²SCAN a site about halfway to the interior of GaN differs from the like site there by −0.37 eV, so that reference depends on its depth or its neighbours.", "In r²SCAN the segregation energy from GaN changes by +0.52 eV at the lower density, so the main value isn't a lone dopant's."]}, "run_times": ["r²SCAN relaxation in our DFT code, 34 runs (136 atoms): 250 to 1,054 s each on 16 vCPUs (AMD EPYC, Intel Xeon).", "search of the dopant's sites with the learned potential PET-MAD (136 atoms): 339 s on 16 vCPUs (AMD EPYC).", "r²SCAN single point in our DFT code, 23 runs (2 to 136 atoms): 6 to 670 s each on 16 vCPUs (AMD EPYC).", "HSE06 single point in our DFT code, 5 runs (136 atoms): 304 to 711 s each on 60 vCPUs (AMD EPYC, Intel Xeon).", "HSE06 single point in our DFT code, 5 runs (136 atoms): 325 to 378 s each on 32 vCPUs (AMD EPYC).", "HSE06 single point in our DFT code (4 atoms): 12 s on 16 vCPUs (AMD EPYC).", "HSE06 single point in our DFT code (2 atoms): 23 s on 16 vCPUs (AMD EPYC).", "r²SCAN relaxation in our DFT code, 5 runs (544 atoms): 427 to 4,006 s each on 32 vCPUs (AMD EPYC).", "r²SCAN single point in our DFT code, 4 runs (544 atoms): 574 to 1,595 s each on 60 vCPUs (AMD EPYC, Intel Xeon).", "r²SCAN band edges of a bulk crystal in our DFT code, 2 runs (4 atoms): 7 to 9 s each on 16 vCPUs (AMD EPYC).", "HSE06 band edges of a bulk crystal in our DFT code (4 atoms): 11 s on 16 vCPUs (AMD EPYC)."]}